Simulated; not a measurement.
{"formula": "InTiF5", "space_group": "Immm", "property": "electronic permittivity and Born charges", "method": {"name": "HSE06 perturbation theory, with the ions held, on the structure from r²SCAN+U (U = 1.4 eV on Ti)", "program": "dft", "known_error": "In our tests of HSE06 on 19 crystals without moments, the electronic permittivity was typically 2% from the measured one, and at worst 35% too low."}, "notes": ["The indices and the reflectance, at normal incidence, hold well below the gap and above the vibrations, and the polarisability is by Clausius and Mossotti's relation. A single permittivity is a mean over directions, and the single index and the reflectance follow from the mean electronic permittivity. The principal indices are listed lowest first, and the birefringence is their spread.", "Tensors have x along a and y in the plane of a and b, and a Born tensor is that of the atom at its site's listed position, with a row for each direction of the field. An element's sites are numbered in the structure's order.", "The structure's stability wasn't tested in HSE06.", "The remaining notes are on the crystal's structure and ground state.", "In our tests on five chlorides and bromides, the gap in r²SCAN with a U was up to 1.5 eV too narrow. We have tested no fluoride, whose gap may be several eV too narrow."], "values": {"electronic_permittivity": 2.71, "refractive_index": 1.65, "principal_refractive_indices": [1.619, 1.643, 1.676], "birefringence": 0.057, "reflectance_below_the_gap": 0.06, "electronic_polarisability_Å3_per_formula_unit": 11.6, "electronic_permittivity_tensor": [[2.7, 0, 0], [0, 2.81, 0], [0, 0, 2.62]], "born_charges_e": [{"site": "In", "mean": 1.82, "tensor": [[1.62, 0, 0], [0, 1.77, 0], [0, 0, 2.09]]}, {"site": "Ti", "mean": 5.17, "tensor": [[4.89, 0, 0], [0, 5.54, 0], [0, 0, 5.07]]}, {"site": "F1", "mean": -1.39, "tensor": [[-3.09, 0, 0], [0, -0.6, 0], [0, 0, -0.49]]}, {"site": "F2", "mean": -1.48, "tensor": [[-1.16, 0, 0], [0, -2.82, 0], [0, 0, -0.45]]}, {"site": "F3", "mean": -1.32, "tensor": [[-0.55, 0, 0], [0, -0.53, 0], [0, 0, -2.89]]}]}, "structure": {"cell": {"a": 3.913, "b": 7.67, "c": 8.95}, "sites": [["In", "2a", 0, 0, 0], ["Ti", "2c", 0.5, 0.5, 0], ["F", "2d", 0.5, 0, 0.5], ["F", "4h", 0, 0.2421, 0.5], ["F", "4i", 0, 0, 0.2949]], "relaxed_in": "r²SCAN+U (U = 1.4 eV on Ti)", "starting_structure": "a calculated one from the Alexandria database"}, "ground_state": {"method": "r²SCAN+U", "program": "dft", "energy_above_hull_meV_per_atom": 85, "magnetic_order": "none"}, "notes_on_the_results": {"notes": ["The remaining notes are on the crystal's structure and ground state.", "The crystal's relaxation began in space group Imm2 with 7 atoms in the primitive cell, and ended within 0.03 Å of the higher symmetry of space group Immm."]}, "run_times": {"this_property": ["HSE06 single point (7 atoms, 45 k-points): 9 s on 16 vCPUs (AMD EPYC).", "HSE06 DFPT permittivity and Born charges with their ground state (7 atoms, 45 k-points, further k-points of its own for the field's response): 36 s on 16 vCPUs (AMD EPYC).", "Together these used 12 vCPU-minutes."]}}